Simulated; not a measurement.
{"material": "amorphous Sn₆₈In₃₂ oxide", "nominal_atomic_percent": {"In": 11.27, "O": 64.79, "Sn": 23.94}, "how_its_cells_were_made": "The learned potential PET-MAD-S 1.6 cooled 6 melts of about 100 atoms (starting temperature 3500 to 3800 K) at 77 to 83 K/ps, with its pressure corrected to DFT's, to 45% of their starting temperature, and then to 300 K in a few ps. VASP, in r²SCAN+rVV10 without spin, then relaxed each glass's atoms and volume at 0 K. Springs kept the hot anions from pairing. So fast a quench leaves more disorder than a real glass has, and the composition may really crystallise or unmix.", "cells": 6, "density": {"method": "The volume that VASP's r²SCAN+rVV10 gave after the learned potential's quench.", "known_error": "It was 4% from the measured density (root mean square) in 45 oxide glasses and dense films.", "g_per_cm3": 6.71}, "thermal_conductivity": {"method": "Calculated by the harmonic theory of Allen and Feldman, in r²SCAN+rVV10 without spin, by our plane-wave PAW DFT code. That relaxed each cell's atoms again at its volume, to 0.003 eV/Å, and found its force constants by perturbation theory, at 500 eV and Γ. They were interpolated to 4×4×4 wavevectors, with the long-ranged forces of the Born charges. A mode's diffusivity sums its couplings to the others by the heat flux, and we gave that sum's delta function a Gaussian's standard deviation of 1 to 1.1 meV, which is four spacings of the lower half of the modes. The modes have Bose–Einstein statistics, and the structure is frozen at every temperature. Anharmonicity, the long free paths of sound waves, any electrons' heat and a film's interfaces are left out.", "known_error": "It usually reads low, and it failed its check on films. For about 55 bulk oxide glasses at room temperature, it gave a median 0.8 of the measured value, and 0.65 to 1.1 for eight in ten. About a quarter of those were measured as diffusivities, which we multiplied by our own heat capacities. For 19 oxide and nitride films the median was 0.8 too, but that range was 0.5 to 1.6, and it predicted the changes between one laboratory's films no better than assuming none. In–Zn and In–Ga–Zn oxides read 0.45 to 0.75, and no oxide of Hf or Zr could be checked. Other temperatures are nearly unchecked, and the cold values can be much lower still, as Si₃N₄'s was at 100 K.", "numerical_tests": "In tests on three to fourteen oxide cells each, other k-points, a higher cutoff or HSE06 moved the value at 300 K by under 2%. Twice the atoms moved Al₂O₃'s by 2%, and SiO₂'s by −1 ± 8%. VASP's force constants, with our own sum, agreed within 3% in two cells.", "cautions": ["Some of these results are doubtful; see the notes after them."], "at_300_k_w_per_m_k": 0.804, "its_standard_error_over_the_cells": 0.009, "by_cell_at_300_k_w_per_m_k": {"1": 0.804, "2": 0.789, "3": 0.807, "4": 0.8, "5": 0.777, "6": 0.845}, "thermal_diffusivity_at_300_k_mm2_per_s": 0.326, "by_temperature_w_per_m_k": {"100 K": 0.436, "150 K": 0.581, "200 K": 0.682, "250 K": 0.754, "300 K": 0.804, "400 K": 0.865, "500 K": 0.898, "600 K": 0.918}, "notes_on_the_results": {"cautions": ["In cells 4 and 6, some interpolated modes away from Γ are imaginary, and are left out."]}}, "minimum_thermal_conductivity": {"method": "Cahill and Pohl's formula, for comparison, with the speeds of sound from Voigt's averages of VASP's r²SCAN+rVV10 elastic constants. For those a learned potential proposed how the ions follow a strain.", "known_error": "For about 75 oxides and nitrides, the value at 300 K was a median 1.0 times the measured one, and 0.7 to 1.6 for eight in ten. Such cells' Young's moduli average about a fifth under the measured ones, so the speeds are probably a tenth low.", "longitudinal_and_transverse_speeds_km_per_s": [5.04, 2.57], "at_300_k_w_per_m_k": 0.93, "at_high_temperature_w_per_m_k": 1.0}, "thermodynamics": {"method": "Our harmonic sums over the same r²SCAN+rVV10 modes of our DFT code, at constant volume.", "known_error": "They weren't checked against measurements. They leave out anharmonicity, expansion, the glass transition and the configurational entropy.", "heat_capacity_j_per_g_k": {"100 K": 0.156, "150 K": 0.232, "200 K": 0.291, "250 K": 0.336, "300 K": 0.368, "400 K": 0.409, "500 K": 0.432, "600 K": 0.446}, "vibrational_entropy_at_300_k_j_per_k_and_mole_of_atoms": 20.4, "zero_point_energy_mev_per_atom": 66.6}, "vibrations": {"method": "Our sums over the same harmonic r²SCAN+rVV10 modes and Allen–Feldman diffusivities of our DFT code, with the cells pooled. A participation ratio is 1 where all atoms share a mode's energy equally.", "known_error": "They weren't checked against measurements. In four cells of various glasses, VASP's wavenumbers agreed within about 5 cm⁻¹ (root mean square). So small a cell describes the lowest band poorly, and overstates a localised mode's participation ratio.", "columns": ["per cent of the modes", "their mean diffusivity in mm²/s", "per cent of the conductivity at 300 K", "their mean participation ratio at Γ", "per cent of the infrared intensity at Γ, by the Born charges of every cell"], "by_wavenumber_per_cm": {"0 to 50": [1.6, 0.947, 6.0, 0.16, 0.2], "50 to 100": [7.9, 0.505, 15.8, 0.26, 1.1], "100 to 150": [10.5, 0.435, 17.8, 0.31, 2.3], "150 to 200": [9.6, 0.395, 14.4, 0.37, 4.2], "200 to 250": [9.2, 0.302, 10.2, 0.39, 6.5], "250 to 300": [8.0, 0.242, 6.7, 0.38, 9.2], "300 to 350": [6.4, 0.224, 4.7, 0.32, 9.3], "350 to 400": [5.7, 0.205, 3.6, 0.25, 9.2], "400 to 450": [6.2, 0.243, 4.3, 0.26, 12.3], "450 to 500": [6.3, 0.27, 4.5, 0.27, 11.9], "500 to 550": [6.5, 0.264, 4.1, 0.26, 11.6], "550 to 600": [5.7, 0.238, 3.0, 0.25, 6.8], "600 to 650": [5.3, 0.216, 2.3, 0.21, 6.1], "650 to 700": [4.6, 0.189, 1.6, 0.18, 4.2], "700 to 750": [3.4, 0.114, 0.6, 0.11, 2.5], "750 to 800": [2.5, 0.052, 0.2, 0.06, 1.8], "800 to 850": [0.7, 0.023, 0.0, 0.03, 0.8]}}, "dielectric_response": {"method": "Perturbation theory in r²SCAN+rVV10 by our DFT code, on a shifted 2×2×2 mesh, with the ions' part from the harmonic modes at Γ. One soft mode can dominate that part in a cell, so these are medians over every cell.", "known_error": "These weren't themselves checked against measurements. In 356 oxide cells both constants were a median 2% above those of a method in VASP, whose static constant erred by about 25% against measured oxides. That one was 1.6 to 1.8 times too high for five of nine films with much La or Zr, and only 0.4 to 0.6 of the four highest measured constants, those of Nb₂O₅, SrTa₂O₆, LaLuO₃ and a bismuth borate.", "electronic_dielectric_constant": 4.38, "static_dielectric_constant": 16.1, "mean_born_charges_e": {"In": 3.39, "O": -2.1, "Sn": 4.09}}, "run_times": ["r²SCAN+rVV10 relaxation, perturbation theory with a field and Allen–Feldman sums in our DFT code, 6 runs (97 to 102 atoms): 666 to 726 s each on 16 vCPUs (AMD EPYC)."]}